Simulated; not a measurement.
{"formula": "Ba2BiO4", "space_group": "P1", "property": "surface energy and band edges", "of": {"face": "(1 0 -1)", "terminations": ["half a plane of BiO2, with Ba at 0.58 Å beneath it as cut", "half a plane of BiO2, with Ba at 0.58 Å beneath it as cut"]}, "method": {"name": "r²SCAN on a slab, with HSE06 for the band edges that are marked so", "program": "dft", "known_error": "In our tests on ten faces, ionisation energies were on average 0.4 eV off in HSE06 and 0.8 in r²SCAN, and up to 1.1 and 1.7 too low (MgO), and seven faces' affinities 0.3 and 0.4 eV off on average, and up to 0.9 and 1.2; the surface energy is untested."}, "notes": ["The band edges given are the crystal's own.", "The surface stress is rough: in our test on one face of a metal, it went from 0.8 to 1.9 N/m with the mesh and the thickness.", "The cut leaves half of one plane on each side, and a face that ends in a whole plane can have very different values.", "The slab's two sides end in the same planes, but their atoms may lie differently, so its energy and stress are their means, and any pair of numbers has one for each.", "The slab is bare and stoichiometric. A learned potential (PET-OMat) chose its cut and starting positions, from which r²SCAN relaxed it, with its middle held. A reconstruction may have been missed."], "caution": "Some of these results are doubtful; see the notes after them.", "structure": {"cell": {"a": 6.223, "b": 6.202, "c": 14.113, "alpha": 102.58, "beta": 102.72, "gamma": 90.15}, "sites": [["Ba", "1a", 0, 0, 0], ["Ba", "1a", 0.0765, 0.5949, 0.2049], ["Ba", "1a", 0.2571, 0.7192, 0.4988], ["Ba", "1a", 0.3608, 0.33, 0.7046], ["Ba", "1a", 0.4715, 0.4784, 0.9981], ["Ba", "1a", 0.6008, 0.0655, 0.2035], ["Ba", "1a", 0.7262, 0.2461, 0.4979], ["Ba", "1a", 0.8286, 0.8477, 0.7054], ["Bi", "1a", 0.1631, 0.1576, 0.3516], ["Bi", "1a", 0.413, 0.9102, 0.8515], ["Bi", "1a", 0.6667, 0.6575, 0.3515], ["Bi", "1a", 0.916, 0.408, 0.8518], ["O", "1a", 0.0535, 0.4441, 0.023], ["O", "1a", 0.0491, 0.0437, 0.1922], ["O", "1a", 0.1678, 0.1463, 0.8376], ["O", "1a", 0.1688, 0.6629, 0.84], ["O", "1a", 0.2688, 0.275, 0.5112], ["O", "1a", 0.3658, 0.8406, 0.6916], ["O", "1a", 0.3941, 0.3863, 0.3307], ["O", "1a", 0.4061, 0.9184, 0.3534], ["O", "1a", 0.4531, -0.003, 0.0111], ["O", "1a", 0.63, 0.6256, 0.1806], ["O", "1a", 0.6601, 0.1586, 0.8648], ["O", "1a", 0.6593, 0.6765, 0.8617], ["O", "1a", 0.7124, 0.6956, 0.5205], ["O", "1a", 0.7844, 0.2838, 0.683], ["O", "1a", 0.9218, 0.398, 0.3492], ["O", "1a", 0.9362, 0.9281, 0.3752]], "relaxed_in": "r²SCAN", "starting_structure": "a guess, made by putting other elements into another crystal's structure, and relaxing or resizing it with learned potentials", "slab": {"atoms": 168, "thickness_A": 18.2, "surface_cell": {"a": 12.4, "b": 14.12, "gamma": 77.3}}}, "values": {"mean_surface_energy_J_per_m2": 0.5, "ionisation_energy_eV": [3.06, 3.1], "electron_affinity_eV": [2.8, 2.84], "ionisation_energy_hse06_eV": [3.32, 3.35], "electron_affinity_hse06_eV": [2.66, 2.68], "work_function_eV": [3.12, 3.16], "mean_tensile_surface_stress_averaged_over_directions_N_per_m": 0.9, "outer_atoms_move_out_from_slab_middle_A": [{"O": -0.48, "Bi": -0.18}, {"Bi": -0.18, "O": -0.48}]}, "ground_state": {"method": "r²SCAN", "program": "dft", "energy_above_hull_meV_per_atom": 0, "magnetic_order": "none"}, "notes_on_the_results": {"notes": ["Relaxing moves O atoms by up to 1.0 Å, so the values are of a face that has rearranged, and may no longer end as it was cut.", "The slab has next to no gap, because its faces have states of their own or charge passes between them. Moments or a larger reconstruction could open a gap and lower the energy.", "HSE06 was run on a mesh that is coarse for a slab with no gap, so its band edges are less sure.", "The surface stress isn't converged with thickness: a thinner slab gives 0.7 N/m.", "The cut breaks 12.9 Ba–O (2.74 to 3.34 Å) and 5.9 Bi–O (2.11 to 2.29 Å) bonds per nm², besides 5.9 Ba–O (3.39 to 3.57 Å) contacts, for the two new faces together.", "The values leave out spin–orbit coupling, which takes the crystal's gap from 0.26 to 0.20 eV, and can move both band edges.", "Another cut of this face, which the learned potential puts about as low or lower, wasn't calculated to the end or failed a check.", "The remaining notes are on the crystal's structure and ground state.", "In r²SCAN, a gap as narrow as this crystal's is often half the real one, or less."]}, "run_times": {"this_property": ["The learned potential PET-OMat, first guess at the structure, which DFT may not use (28 atoms): 10 s on 4 vCPUs (AMD EPYC).", "The learned potential PET-OMat, screening and relaxations of candidate slabs, 4 runs (at most 128 atoms): from 2.2 min (1 face) to 12 min (16 faces) on 16 vCPUs (AMD EPYC), summing to 24 min.", "r²SCAN single point, 29 runs: from 30 s (28 atoms, 25 k-points, cell with vacuum) to 30 min (168 atoms, 20 k-points, cell with vacuum) on 16 vCPUs, summing to 3.7 h.", "r²SCAN single point (28 atoms, 9 k-points, cell with vacuum): 43 s on 4 vCPUs (AMD EPYC).", "r²SCAN relaxation in a fixed cell, 11 runs (cell with vacuum): from 55 s (28 atoms, 16 k-points, 8 steps) to 21 min (168 atoms, 9 k-points, 14 steps) on 16 vCPUs (AMD EPYC), summing to 85 min.", "r²SCAN single point with band energies, 6 runs: from 22 s (28 atoms, 36 k-points, bands at 1 k-point) to 22 min (168 atoms, 20 k-points, bands at 14 k-points, cell with vacuum) on 16 vCPUs (AMD EPYC), summing to 66 min.", "HSE06 single point with band energies (28 atoms, 32 k-points, bands at 4 k-points): 93 s on 32 vCPUs (AMD EPYC).", "HSE06 single point (28 atoms, 9 k-points, cell with vacuum): 12 min on 16 vCPUs (AMD EPYC).", "HSE06 single point (112 atoms, 4 k-points, cell with vacuum): 2.0 h on 32 vCPUs (AMD EPYC).", "Together these used 174 vCPU-hours.", "These runs were for 7 cuts of its faces together."]}}